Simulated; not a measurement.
{"formula": "Sc4CoPt3", "space_group": "I4/mmm", "property": "magnetic moments under pressure", "method": {"name": "r²SCAN, from cells of slightly less and more volume with the shape and atoms relaxed, at 0 K", "program": "dft", "known_error": "In our tests of r²SCAN on three strongly magnetic metals, the net moment's fall with pressure was within 12% of the measured one in two of them, but three times too small in YFe₂, and in 29 crystals whose d ln m/d ln V was 1 or more, another meta-GGA found no magnetic order in half, and typically differed by a factor of two in the rest."}, "notes": ["The values leave out spin–orbit coupling.", "The remaining notes are on the crystal's structure and ground state.", "r²SCAN puts the magnetic metals Cr, Fe and Co too low in energy beside many of their compounds, so one that has been made can seem unstable, most of all where that element is among its competing phases.", "r²SCAN can give a metal moments that are too large, or that the real one lacks, and can choose the wrong order."], "values": {"log_moment_slope_with_log_volume": 1.01, "hydrostatic_bulk_modulus_GPa": 133}, "structure": {"cell": {"a": 4.614, "c": 13.042}, "sites": [["Sc", "8g", 0, 0.5, 0.1235], ["Co", "2a", 0, 0, 0], ["Pt", "2b", 0, 0, 0.5], ["Pt", "4e", 0, 0, 0.2385]], "relaxed_in": "r²SCAN", "starting_structure": "a guess, made by putting other elements into another crystal's structure, and relaxing or resizing it with learned potentials"}, "ground_state": {"method": "r²SCAN", "program": "dft", "energy_above_hull_meV_per_atom": 4, "magnetic_order": "ferromagnetic"}, "notes_on_the_results": {"notes": ["With 2% less and more volume (steps of 0.02 in ln V), and the shape and atoms relaxed, in the same magnetic order, the pressure changes by +2.78 and −2.53 GPa, which is a bulk modulus of 133 GPa. Each 1% of volume changes a by 0.32% and c by 0.36%.", "The integral of the spin density's size, which is 0.30 μB per atom, changes by −2.03% when squeezed and by +2.00% when stretched, so d ln m/d ln V is 1.01. The net moment changes by +0.003 and −0.004 μB per formula unit."]}, "run_times": {"this_property": ["r²SCAN relaxation in a fixed cell, 5 runs (8 atoms, 800 k-points, spin-polarised): from 21 s (3 steps) to 35 s (4 steps) on 16 vCPUs (Intel Xeon), summing to 2.5 min."]}}